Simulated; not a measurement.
{"formula": "BaAl2O4", "space_group": "P6_3", "property": "electric field gradients and quadrupole couplings", "method": {"name": "r²SCAN", "program": "dft", "known_error": "In our tests on 74 crystals, 83 quadrupole couplings of various elements lay typically 10% from the measured ones, and within 25% four times in five, though small ones can be far off."}, "notes": ["The gradients are for atoms at rest. Vzz is the tensor's principal value of largest size. A coupling is the size of eQVzz/h, for the isotope's tabulated quadrupole moment Q (Stone, IAEA, INDC(NDS)-0833, 2021). A site's number counts its element's sites in the structure's order.", "The remaining notes are on the crystal's structure and ground state.", "The gap in r²SCAN is typically 20 to 30% too narrow, by our tests."], "caution": "Some of these results are doubtful; see the notes after them.", "structure": {"cell": {"a": 10.458, "c": 8.788}, "sites": [["Ba", "2a", 0, 0, 0], ["Ba", "6c", 0.0078, 0.5008, 0.0123], ["Al", "2b", "1/3", "2/3", 0.202], ["Al", "2b", "1/3", "2/3", 0.801], ["Al", "6c", 0.1538, 0.328, 0.705], ["Al", "6c", 0.1551, 0.3311, 0.3183], ["O", "2b", "1/3", "2/3", 1.0015], ["O", "6c", -0.0031, 0.8196, 0.7342], ["O", "6c", -0.0004, 0.3135, 0.801], ["O", "6c", 0.1108, 0.3211, 0.5116], ["O", "6c", 0.1819, 0.6847, 0.744], ["O", "6c", 0.1793, 0.5009, 0.2567]], "relaxed_in": "r²SCAN", "starting_structure": "a measured one from the Crystallography Open Database"}, "values": {"sites": {"Ba1": {"Vzz_1e21_V_per_m2": -9.59, "asymmetry": 0.0, "isotope": "137Ba", "quadrupole_coupling_size_MHz": 54.7, "highest_NQR_line_MHz": 27.4}, "Ba2": {"Vzz_1e21_V_per_m2": 10.4, "asymmetry": 0.41, "isotope": "137Ba", "quadrupole_coupling_size_MHz": 59.4, "highest_NQR_line_MHz": 30.5}, "Al1": {"Vzz_1e21_V_per_m2": 1.1, "asymmetry": 0.0, "Vzz_axis": "along c (towards a neighbouring O)", "isotope": "27Al", "quadrupole_coupling_size_MHz": 3.88, "highest_NQR_line_MHz": 1.16}, "Al2": {"Vzz_1e21_V_per_m2": 0.79, "asymmetry": 0.0, "Vzz_axis": "along c (towards a neighbouring O)", "isotope": "27Al", "quadrupole_coupling_size_MHz": 2.79, "highest_NQR_line_MHz": 0.837}, "Al3": {"Vzz_1e21_V_per_m2": 0.54, "asymmetry": 0.86, "Vzz_axis": "at 12° to its shortest bond (to O)", "isotope": "27Al", "quadrupole_coupling_size_MHz": 1.93, "highest_NQR_line_MHz": 0.522}, "Al4": {"Vzz_1e21_V_per_m2": 0.62, "asymmetry": 0.71, "Vzz_axis": "towards a neighbouring O", "isotope": "27Al", "quadrupole_coupling_size_MHz": 2.2, "highest_NQR_line_MHz": 0.612}, "O1": {"Vzz_1e21_V_per_m2": 3.01, "asymmetry": 0.0, "isotope": "17O", "quadrupole_coupling_size_MHz": 1.86, "highest_NQR_line_MHz": 0.559}, "O2": {"Vzz_1e21_V_per_m2": 2.62, "asymmetry": 0.32, "isotope": "17O", "quadrupole_coupling_size_MHz": 1.62, "highest_NQR_line_MHz": 0.478}, "O3": {"Vzz_1e21_V_per_m2": 2.95, "asymmetry": 0.33, "isotope": "17O", "quadrupole_coupling_size_MHz": 1.82, "highest_NQR_line_MHz": 0.536}, "O4": {"Vzz_1e21_V_per_m2": 2.64, "asymmetry": 0.26, "isotope": "17O", "quadrupole_coupling_size_MHz": 1.64, "highest_NQR_line_MHz": 0.484}, "O5": {"Vzz_1e21_V_per_m2": 2.82, "asymmetry": 0.3, "isotope": "17O", "quadrupole_coupling_size_MHz": 1.75, "highest_NQR_line_MHz": 0.515}, "O6": {"Vzz_1e21_V_per_m2": 2.59, "asymmetry": 0.33, "isotope": "17O", "quadrupole_coupling_size_MHz": 1.6, "highest_NQR_line_MHz": 0.471}}}, "ground_state": {"method": "r²SCAN", "program": "dft", "energy_above_hull_meV_per_atom": 0, "magnetic_order": "none"}, "notes_on_the_results": {"notes": ["By Löwdin's projections, Al1's p orbital along the axis of Vzz holds 0.41 electrons, and the two across it 0.42 each on average; Al2's p orbital along the axis of Vzz holds 0.41 electrons, and the two across it 0.42 each on average; Al4's p orbital along the axis of Vzz holds 0.41 electrons, and the two across it 0.42 each on average. These counts move charge from anions to cations, so they compare only between sites with like neighbours, and to about 0.03 electron. So small an imbalance says little about the gradient.", "Where the asymmetry is near 1, Vzz's sign and axis say little."]}, "run_times": {"this_property": ["r²SCAN single point with electric field gradients (56 atoms, 80 k-points): 27 s on 16 vCPUs (Intel Xeon).", "r²SCAN single point (56 atoms, 80 k-points): 40 s on 16 vCPUs (Intel Xeon).", "Together these used 18 vCPU-minutes."]}}